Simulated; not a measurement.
{"material": "amorphous Si₆₃Ba₃₇ oxynitride with 51% N", "family": "silicate glasses and oxynitrides", "design": {"base": "Si", "second": "Ba", "second_percent": 37, "third": null, "third_percent": 0, "fourth": null, "fourth_percent": 0, "nitrogen": 51}, "nominal_atomic_percent": {"Ba": 16.1, "N": 28.81, "O": 27.68, "Si": 27.41}, "method": "One cell of this glass, which learned potentials quenched from the melt and DFT then relaxed. One cell's values scatter about the glass's. Springs kept the hot anions from pairing. So fast a quench leaves more disorder than a real glass has, and the composition may really crystallise or unmix. VASP then calculated the cells in r²SCAN+rVV10 at one k-point, without spin. A cell counts as relaxed if no force is over 0.15 eV/Å. A learned potential proposes how the ions follow a strain or a field, and directions in which it slides are pinned. That can leave one cell's modulus a fifth too high. The moduli are Voigt's averages, an upper bound. Neighbours are counted within 1.32 times the cation's usual distance to its three nearest anions, and their means are over the cations. The mean bond length averages each kind of bond's median. The formation energy is from the elements' crystals and molecules, whose runs had their own cutoff and k-meshes, with no correction. The electrons' responses are plain r²SCAN's. The spectrum is of independent electrons on a finer mesh, with the empty bands raised by HSE06's shift. Tauc's line is fitted where α is 30,000 to 200,000 per cm, and no gap is given where it ends well below the cells' lowest transitions. The index is at 633 nm, from ε∞ in a finite field, with that spectrum's dispersion.", "check_against_measurements": {"summary": "Against measurements on dense films and bulk glasses of oxides and oxynitrides, this method's mean error, and its root-mean-square error in a change, were: density 1% low and 5% (45 cases); Young's modulus 18% low and 21% (29 cases); index 1% high and 3% (34 cases); dielectric constant κ 3% low and 37% (76 cases); Tauc gap 13% low and 23% (31 cases, and 1 with no value). Over amorphous materials of all sorts, they were 1% high and 2% for 50 bond lengths, and 1% high and 13% for 53 coordination numbers. No formation energy or thermal conductivity was compared.", "properties": {"density": {"bar": "met", "least_change_taken_as_resolved": "12%"}, "Young's modulus": {"bar": "missed, with an error in a change of 21% (23% among films), against a bar of 11% and 64% for predicting no change", "least_change_taken_as_resolved": "26%"}, "refractive index": {"bar": "missed, with an error in a change of 4.1% among films, against a bar of 3.5% and 19% for predicting no change", "least_change_taken_as_resolved": "7%"}, "dielectric constant κ": {"bar": "missed, with an error in a change of 37% (45% among films), against a bar of 15% and 90% for predicting no change", "least_change_taken_as_resolved": "45%"}, "Tauc gap": {"bar": "missed, with an error in a change of 23%, against a bar of 9% and 39% for predicting no change", "least_change_taken_as_resolved": "26%"}, "mean bond length": {"bar": "missed, with an error in a change of 2.7% among films, against a bar of 2% and 22% for predicting no change", "least_change_taken_as_resolved": "4%"}, "mean coordination number": {"bar": "missed, with an error in a change of 13% (15% among films), against a bar of 10% and 69% for predicting no change", "least_change_taken_as_resolved": "17%"}}}, "atoms_in_the_cell": {"Ba": 16, "N": 28, "O": 28, "Si": 27}, "density_g_per_cm3": 4.154, "youngs_modulus_gpa": 80.968, "mean_coordination": 5.14, "mean_bond_length_angstrom": 2.3, "formation_energy_ev_per_atom": -2.136, "static_dielectric_constant": 11.507, "refractive_index": 1.892, "tauc_gap_ev": 3.45, "bulk_modulus_gpa": 61.47, "shear_modulus_gpa": 31.616, "electronic_dielectric_constant": 3.462, "hse06_gap_between_levels_at_gamma_ev": 3.473, "failures": [], "structure_from_the_learned_potential": {"cubic_cell_side_angstrom": 11.511, "positions_angstrom": {"Ba": [[7.523, 4.573, 3.645], [8.744, 1.431, 2.261], [9.91, 8.893, 10.484], [10.372, 7.137, 5.266], [2.141, 4.088, 0.135], [8.124, 5.629, 7.987], [0.986, 7.809, 1.426], [5.816, 0.055, 4.562], [6.701, 9.325, 1.551], [6.602, 9.429, 7.85], [3.785, 8.064, 10.529], [10.376, 3.406, 10.818], [9.219, 1.239, 7.5], [1.198, 10.605, 5.592], [2.424, 3.385, 3.978], [3.926, 0.734, 11.236]], "N": [[6.118, 6.545, 9.9], [3.021, 10.332, 9.488], [5.999, 5.234, 1.032], [10.336, 9.639, 4.695], [7.97, 8.485, 5.72], [5.687, 8.884, 3.954], [3.886, 9.915, 6.709], [3.766, 7.383, 5.34], [4.005, 3.918, 1.889], [0.336, 9.817, 8.513], [5.29, 2.311, 6.397], [5.083, 0.278, 8.497], [0.654, 1.51, 1.033], [10.909, 7.098, 8.091], [7.992, 7.207, 3.202], [4.445, 6.531, 3.152], [9.787, 8.874, 1.739], [0.831, 10.175, 11.368], [8.249, 10.572, 3.501], [2.026, 0.352, 3.227], [4.383, 7.509, 8.065], [1.029, 4.751, 8.416], [8.179, 6.981, 0.33], [0.97, 0.72, 9.874], [11.479, 2.101, 3.815], [5.672, 4.944, 7.567], [5.592, 2.731, 11.218], [2.827, 9.098, 3.19]], "O": [[11.373, 5.781, 10.675], [3.185, 3.996, 6.908], [2.623, 2.751, 9.136], [6.468, 2.689, 2.316], [10.345, 6.395, 2.112], [4.394, 11.042, 1.973], [7.678, 4.425, 10.475], [9.162, 2.689, 5.26], [2.478, 0.618, 7.549], [10.08, 0.331, 11.203], [0.432, 2.201, 7.693], [6.376, 6.451, 5.155], [1.498, 7.381, 9.404], [8.257, 1.93, 10.538], [3.615, 5.198, 9.319], [9.649, 3.878, 1.609], [10.282, 4.644, 3.956], [0.776, 4.713, 2.172], [9.979, 3.864, 8.125], [6.743, 2.492, 8.701], [8.04, 11.083, 6.171], [10.893, 11.227, 2.541], [1.787, 8.136, 6.874], [3.279, 6.352, 0.792], [8.372, 10.946, 9.383], [4.708, 4.538, 5.006], [0.025, 3.938, 5.905], [7.562, 11.357, 0.426]], "Si": [[5.608, 1.674, 7.869], [1.626, 1.537, 8.588], [8.652, 9.964, 5.113], [3.641, 10.945, 8.03], [3.026, 10.672, 2.71], [10.589, 3.17, 4.715], [11.449, 3.776, 7.511], [2.663, 4.262, 8.412], [6.939, 2.937, 10.309], [4.844, 3.936, 6.558], [4.401, 5.612, 1.715], [0.513, 0.973, 2.664], [1.341, 10.465, 9.726], [0.252, 0.298, 11.447], [6.982, 5.915, 11.255], [10.705, 4.819, 2.362], [8.483, 0.284, 10.732], [3.52, 8.226, 6.818], [9.857, 10.0, 3.028], [4.802, 6.158, 4.793], [5.552, 3.496, 1.234], [0.336, 6.172, 9.201], [4.134, 8.189, 3.796], [8.972, 7.343, 1.83], [7.027, 7.864, 4.438], [0.72, 8.245, 8.132], [5.019, 6.053, 8.658]]}}, "structure_relaxed_by_dft": {"cubic_cell_side_angstrom": 11.491, "positions_angstrom": {"Ba": [[7.492, 4.564, 3.602], [8.713, 1.418, 2.298], [9.911, 8.875, 10.463], [10.356, 7.11, 5.231], [2.12, 4.091, 0.122], [8.117, 5.668, 7.949], [0.966, 7.736, 1.454], [5.752, 11.456, 4.647], [6.668, 9.304, 1.558], [6.605, 9.365, 7.882], [3.829, 8.12, 10.57], [10.341, 3.403, 10.788], [9.236, 1.185, 7.515], [1.207, 10.602, 5.562], [2.414, 3.401, 3.978], [3.86, 0.763, 11.201]], "N": [[6.135, 6.571, 9.857], [3.03, 10.313, 9.436], [5.971, 5.24, 0.994], [10.325, 9.618, 4.704], [7.961, 8.452, 5.72], [5.658, 8.852, 3.961], [3.876, 9.905, 6.654], [3.753, 7.343, 5.352], [3.992, 3.909, 1.859], [0.329, 9.834, 8.491], [5.266, 2.299, 6.372], [5.115, 0.256, 8.457], [0.643, 1.533, 1.042], [10.883, 7.103, 8.106], [7.953, 7.2, 3.181], [4.411, 6.504, 3.152], [9.789, 8.85, 1.742], [0.859, 10.167, 11.354], [8.235, 10.524, 3.507], [2.053, 0.351, 3.194], [4.372, 7.536, 8.076], [1.03, 4.769, 8.411], [8.189, 6.963, 0.317], [1.012, 0.733, 9.867], [11.489, 2.085, 3.845], [5.643, 4.953, 7.544], [5.557, 2.73, 11.147], [2.776, 9.058, 3.235]], "O": [[11.383, 5.786, 10.695], [3.165, 4.012, 6.875], [2.63, 2.771, 9.117], [6.467, 2.696, 2.263], [10.31, 6.374, 2.145], [4.326, 10.863, 1.819], [7.668, 4.422, 10.451], [9.142, 2.664, 5.275], [2.495, 0.639, 7.523], [10.081, 0.34, 11.166], [0.431, 2.214, 7.689], [6.371, 6.424, 5.138], [1.502, 7.41, 9.406], [8.237, 1.919, 10.521], [3.612, 5.22, 9.306], [9.641, 3.855, 1.602], [10.243, 4.614, 3.961], [0.785, 4.732, 2.199], [9.951, 3.876, 8.121], [6.769, 2.501, 8.653], [8.001, 11.045, 6.18], [10.877, 11.209, 2.554], [1.772, 8.137, 6.86], [3.257, 6.354, 0.781], [8.349, 10.891, 9.393], [4.715, 4.503, 4.977], [0.033, 3.95, 5.898], [7.572, 11.332, 0.462]], "Si": [[5.62, 1.673, 7.844], [1.637, 1.551, 8.569], [8.639, 9.936, 5.122], [3.656, 10.931, 7.985], [2.982, 10.598, 2.647], [10.574, 3.147, 4.731], [11.428, 3.793, 7.509], [2.666, 4.282, 8.39], [6.926, 2.934, 10.266], [4.829, 3.923, 6.541], [4.382, 5.602, 1.704], [0.521, 0.971, 2.663], [1.355, 10.455, 9.701], [0.27, 0.314, 11.428], [6.981, 5.909, 11.216], [10.682, 4.799, 2.374], [8.476, 0.28, 10.731], [3.503, 8.219, 6.812], [9.846, 9.972, 3.034], [4.79, 6.124, 4.789], [5.533, 3.493, 1.185], [0.349, 6.186, 9.211], [4.104, 8.153, 3.81], [8.955, 7.335, 1.827], [7.01, 7.847, 4.437], [0.71, 8.257, 8.123], [5.005, 6.068, 8.641]]}}, "run_times": ["melt and quench on the learned potential PET-MAD-S 1.6 (with VASP's single points, to correct its pressure), 6 runs (97 to 103 atoms): 4,763 to 7,228 s each on 4 vCPUs (AMD EPYC, Intel Xeon).", "r²SCAN+rVV10 relaxation in VASP, 6 runs (97 to 103 atoms): 322 to 1,821 s each on 16 vCPUs (AMD EPYC, Intel Xeon).", "r²SCAN response to a field in VASP, 4 runs (97 to 103 atoms): 1,159 to 1,853 s each on 16 vCPUs (AMD EPYC, Intel Xeon).", "r²SCAN+rVV10 force constants in VASP, 4 runs (97 to 103 atoms): 706 to 917 s each on 16 vCPUs (AMD EPYC).", "r²SCAN+rVV10 elastic constants in VASP, 6 runs (97 to 103 atoms): 616 to 1,495 s each on 16 vCPUs (AMD EPYC, Intel Xeon).", "HSE06 levels in VASP, 4 runs (97 to 103 atoms): 185 to 476 s each on 16 vCPUs (AMD EPYC, Intel Xeon).", "r²SCAN optical spectrum in VASP, 4 runs (97 to 103 atoms): 440 to 859 s each on 16 vCPUs (AMD EPYC, Intel Xeon)."]}